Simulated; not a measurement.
{"formula": "MgF2", "space_group": "P4_2/mnm", "property": "the gap in a hybrid whose share of exact exchange follows the crystal's screening", "method": {"name": "a dielectric-dependent hybrid, starting from the crystal as relaxed in r²SCAN", "program": "dft", "run_in": "DD-r²SCANH", "in_general": "DD-r²SCANH is r²SCAN with a share 1/ε∞ of exact exchange at every range. Elements beyond Ni bring spin–orbit coupling, except beside some lanthanides. Zero-point motion, narrowing wide gaps by up to 1 eV, is omitted. Allowing for both, over 39 solids (Riemelmoser et al., 2026, Nat. Commun. 17, 8323) its mean error was 0.1 eV for gaps under 4.5 eV and 0.4 above. HSE06 rivals it only below 2 eV. The DFT code gives the permittivity and the levels, and our own scripts find the band edges among them.", "caveats": ["This hybrid has no fitted number, but its authors chose r²SCAN as its base by agreement with measured band gaps, and this crystal may have been among those compared."]}, "notes": ["The DFT code calculated the crystal as relaxed in r²SCAN, with no atom moved, in the dielectric-dependent hybrid DD-r²SCANH, which here is r²SCAN with 51.2% exact exchange at every range."], "structure": {"cell": {"a": 4.622, "c": 3.047}, "sites": [["Mg", "2a", 0, 0, 0], ["F", "4f", 0.3029, 0.3029, 0]], "relaxed_in": "r²SCAN", "starting_structure": "a measured one from the Crystallography Open Database"}, "values": {"band_gap_by_DD-r²SCANH_in_eV": 13.74, "excess_of_the_least_direct_gap_over_the_band_gap_by_DD-r²SCANH_in_eV": 0, "electronic_permittivity_by_r²SCAN": 1.95}, "notes_on_the_results": {"notes": ["That share is the inverse of the electronic permittivity, which by perturbation theory in r²SCAN is 1.95, the mean of the principal values 1.94, 1.94 and 1.97.", "Band gap in DD-r²SCANH, without spin–orbit coupling: 13.74 eV, direct, at Γ.", "DD-r²SCANH tends to overestimate gaps over 10 eV. In four solids to which it gives 13 to 23 eV, it lies 0.2 to 1.7 eV above the measured gaps, or 0.2 to 1.5 with zero-point motion allowed for (Riemelmoser et al., 2026, Nat. Commun. 17, 8323)."]}, "run_times": {"this_calculation": ["r²SCAN DFPT permittivity and Born charges with their ground state (6 atoms, 128 k-points): 12 s on 4 vCPUs (Intel Xeon).", "r²SCAN-based global hybrid single point with band energies (6 atoms, 108 k-points, bands at 3 k-points): 14 s on 16 vCPUs (Intel Xeon).", "Together these used 4.5 vCPU-minutes."]}}